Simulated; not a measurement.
{"formula": "LaCuGa2Al4", "space_group": "P4/mmm", "property": "electric field gradients and quadrupole couplings", "method": {"name": "r²SCAN", "program": "dft", "known_error": "In our tests on 74 crystals, 83 quadrupole couplings of various elements lay typically 10% from the measured ones, and within 25% four times in five, though small ones can be far off."}, "notes": ["The gradients are for atoms at rest. Vzz is the tensor's principal value of largest size. A coupling is the size of eQVzz/h, for the isotope's tabulated quadrupole moment Q (Stone, IAEA, INDC(NDS)-0833, 2021)."], "caution": "Some of these results are doubtful; see the notes after them.", "structure": {"cell": {"a": 4.295, "c": 8.021}, "sites": [["La", "1a", 0, 0, 0], ["Cu", "1b", 0, 0, 0.5], ["Ga", "2h", 0.5, 0.5, 0.1523], ["Al", "4i", 0, 0.5, 0.3333]], "relaxed_in": "r²SCAN", "starting_structure": "a guess, made by putting other elements into another crystal's structure, and relaxing or resizing it with learned potentials"}, "values": {"sites": {"La": {"Vzz_1e21_V_per_m2": 5.6, "asymmetry": 0.0, "isotope": "139La", "quadrupole_coupling_size_MHz": 27.9, "highest_NQR_line_MHz": 5.98}, "Cu": {"Vzz_1e21_V_per_m2": 1.25, "asymmetry": 0.0, "Vzz_axis": "along c", "isotope": "63Cu", "quadrupole_coupling_size_MHz": 6.66, "highest_NQR_line_MHz": 3.33}, "Ga": {"Vzz_1e21_V_per_m2": 0.65, "asymmetry": 0.0, "isotope": "69Ga", "quadrupole_coupling_size_MHz": 2.68, "highest_NQR_line_MHz": 1.34}, "Al": {"Vzz_1e21_V_per_m2": 1.66, "asymmetry": 0.64, "isotope": "27Al", "quadrupole_coupling_size_MHz": 5.88, "highest_NQR_line_MHz": 1.65}}}, "ground_state": {"method": "r²SCAN", "program": "dft", "energy_above_hull_meV_per_atom": 0, "magnetic_order": "none"}, "notes_on_the_results": {"notes": ["By Löwdin's projections, Cu's d orbitals hold 9.67 electrons, and dxy + dx²−y² − (dxz + dyz)/2 − dz² is −0.01, with z along the axis of Vzz. These counts move charge from anions to cations, so they compare only between sites with like neighbours, and to about 0.03 electron. A positive imbalance makes Vzz more positive, but uneven p orbitals, which aren't counted, often outweigh it.", "At La, Ga and Al, a coarser mesh of k-points may change the gradient by up to a quarter, or by 0.04 × 10²¹ V/m² where it is small."]}, "run_times": {"this_property": ["r²SCAN single point with electric field gradients (8 atoms, 2,700 k-points): 10 s on 16 vCPUs (AMD EPYC).", "r²SCAN single point with electric field gradients (8 atoms, 1,280 k-points): 22 s on 4 vCPUs (AMD EPYC).", "r²SCAN single point (8 atoms, 576 k-points): 16 s on 4 vCPUs (AMD EPYC).", "Together these used 5.2 vCPU-minutes."]}}